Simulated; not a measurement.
{"formula": "Au2HfIn", "space_group": "Fm-3m", "property": "orbital make-up of the electronic states", "method": {"name": "r²SCAN, with Löwdin's projections of the states", "program": "our DFT code", "known_error": "In our tests on 61 crystals, our DFT code and VASP agreed within 0.05 eV on a centre and 1 point on a share nine times in ten, but another choice of orbitals often changes a share by 10 to 60% of itself, and typically moves a centre by 0.1 eV, or by 0.3 for an early metal's d and 0.7 for a metal's p."}, "notes": ["Our DFT code projects the states on free atoms' orbitals, made orthogonal by Löwdin's method, and our own script averages over energy, so counts and shares are approximate.", "A shell's centre is the mean energy of the middle 80% of its filled states, over all its element's atoms, and its marks are the means around their 10% and 90% points. Its count includes its share of the bonds, so a formally empty shell has one too.", "Energies are from the Fermi level, and states are counted down to −12 eV, or −17 for Hf 5d, In 5s and In 5p. A shell may have gaps between its marks, so its centre is a mean and needn't be a level. Weight in a distant band can pull a mark far out, and the centre too.", "Densities of states are of both spins, and are converged to about 5%, except beside narrow peaks and in dips. Those at the Fermi level are averaged over about 0.1 eV, so beside a steep edge they take in its tail.", "The rest of the states lies in shells that aren't named, such as most elements' outer s, or in no orbital, as between the atoms. Most metals' empty p shells aren't projected on, so their neighbours' counts and shares take in part of that weight.", "These states are calculated without spin–orbit coupling, which would split Au 5d, Hf 5d and In 5p."], "structure": {"cell": {"a": 6.736}, "sites": [["Au", "8c", 0.25, 0.25, 0.25], ["Hf", "4a", 0, 0, 0], ["In", "4b", 0.5, 0.5, 0.5]], "relaxed_in": "r²SCAN", "starting_structure": "a calculated one from the Materials Project"}, "values": {"filled_shells": {"Au 5d": {"electrons_per_atom": 9.5, "centre_eV": -5.67, "lower_mark_eV": -6.7, "upper_mark_eV": -4.2}, "Hf 5d": {"electrons_per_atom": 3.1, "centre_eV": -3.3, "lower_mark_eV": -7.1, "upper_mark_eV": -0.6}, "In 5s": {"electrons_per_atom": 1.2, "centre_eV": -7.01, "lower_mark_eV": -9.5, "upper_mark_eV": -2.4}, "In 5p": {"electrons_per_atom": 2.7, "centre_eV": -4.09, "lower_mark_eV": -7.6, "upper_mark_eV": -1.0}}, "states_at_the_fermi_level_per_eV_per_atom": 0.27, "mean_states_per_eV_per_atom_in_ranges_from_the_fermi_level": {"−1.5 to 0 eV": 0.35, "−0.3 to 0 eV": 0.25, "0 to 0.3 eV": 0.37, "0 to 1.5 eV": 0.7}, "shares_at_the_fermi_level_percent": {"Hf 5d": 49, "In 5p": 19, "Au 5d": 11, "In 5s": 2, "the rest": 20}, "states_at_the_fermi_level_per_eV_per_atom_of_its_element": {"Au 5d": 0.058, "Hf 5d": 0.53, "In 5s": 0.02, "In 5p": 0.2}}, "ground_state": {"method": "r²SCAN", "program": "our DFT code", "energy_above_hull_meV_per_atom": 66, "magnetic_order": "none"}, "notes_on_the_results": {"notes": ["Within 1.5 eV of the Fermi level the density of states, per eV and atom and averaged over about 0.1 eV, is highest (1.73) at +1.40 eV. Within 1.5 eV of the Fermi level it is lowest (0.24) at −0.25 eV."]}, "run_times": {"this_property": ["Our DFT code, r²SCAN single point with density of states (4 atoms, 9×9×9 k-mesh, 17×17×17 k-mesh for the density of states): 9 s on 4 vCPUs (AMD EPYC)."]}}